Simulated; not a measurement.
{"formula": "TiV4Mo3", "space_group": "P4/mmm", "property": "magnetic ground state among collinear orders", "method": {"name": "r²SCAN", "program": "dft", "known_error": "On metals of V to Ni other than oxides and halides in our tests, it told rightly whether a magnet has a net moment or is an antiferromagnet in 82 of 96, made strong magnets' net moments 14% too large on average, and gave moments to 13 of 22 that have no magnetic order. Its competing phases and elements may have used any of our builds. Put on one zero, their energies agreed within 0.13 meV per atom in nine of ten, but about one magnetic run in fifty ended in another state."}, "notes": ["The moments are spins alone, and a site's is that within a sphere whose radius is about 0.4 of its atom's shortest bond.", "A label such as Mo1 counts that element's sites, in the structure's order.", "Moments that are too large can reverse the polarisation's sign, as they do in iron.", "In our tests r²SCAN made most magnetic metals' net moments too large, a few by over half. A weak moment can be several times too large, and even a large one may not be real."], "caution": "Some of these results are doubtful; see the notes after them.", "structure": {"cell": {"a": 4.347, "c": 6.152}, "sites": [["Ti", "1a", 0, 0, 0], ["V", "4i", 0, 0.5, 0.2565], ["Mo", "1b", 0, 0, 0.5], ["Mo", "1c", 0.5, 0.5, 0], ["Mo", "1d", 0.5, 0.5, 0.5]], "relaxed_in": "r²SCAN", "starting_structure": "a calculated one from the Alexandria database"}, "values": {"magnetic_order": "ferromagnetic", "kind_of_order_is_decided_in_this_method": true, "net_moment_μB_per_formula_unit": 2.17, "magnetisation_T": 0.22, "site_moments_μB": {"Ti": 0.52, "V": 0.48, "Mo1": -0.21, "Mo2": -0.26, "Mo3": -0.18}, "spin_polarisation_at_fermi_level_percent": -26, "list_of_orders": [{"order": "the ground state's order (spins opposed in all of the Mo1–V pairs at 2.64 Å and none of the V–V pairs at 3.07 Å)", "energy_meV_per_magnetic_atom": 0}, {"order": "spins opposed in half of the V–V pairs at 3.07 Å (no moment on Ti, 0.3 μB on V and no moment on Mo)", "energy_meV_per_magnetic_atom": 8.2}, {"order": "no moments", "energy_meV_per_magnetic_atom": 9.0}]}, "ground_state": {"method": "r²SCAN", "program": "dft", "energy_above_hull_meV_per_atom": 36}, "notes_on_the_results": {"notes": ["By their coarse meshes of k-points, the list's energies can be several meV off.", "The polarisation is averaged over about 0.1 eV, and is negative since it favours the minority spin.", "The opposed moments on Mo are too small to count in the order's name, and over 0.5 μB they would make it ferrimagnetic. DFT often gives a metal weak moments that the real one lacks, so this one's may not be real.", "This is the lowest state found from 35 collinear starts. The list's distances and energies, per Ti or V atom, are from rougher runs with fewer k-points, on the structure relaxed from parallel spins. An order that turns over less often, as with two layers up and two down, or unevenly, as with one spin in four, lies closer to parallel spins, at +8.2 meV per Ti or V atom in the rougher runs, but isn't counted as the best other state."]}}